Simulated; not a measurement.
{"series": "Core levels after adsorption of SiH2Cl2 on metals with adsorbed O", "what_changes": "the metal, with its usual cover of O", "about": "These values are gathered from the members' own records, and the series may have further members that aren't given here. A pair of members is compared in the methods that have both. The methods disagree on it if two put it in opposite orders, each by more than any stated margin, and it's otherwise too close to tell if one is within that margin. Signs are counted likewise. A percentage is null where the mean size is within the margin. Agreement between methods doesn't show that they're right.", "quantities": [{"quantity": "Si 2p3/2 binding energy from the Fermi level, in eV", "methods_and_checks": ["Plane-wave PAW DFT in VASP 6.6.1, as the difference of total energies with and without a core hole, corrected on a surface for the hole's periodic images. Each functional takes the same structure, which r²SCAN+rVV10 in our DFT code relaxed, mostly from a learned potential's proposal. Each element's binding energies are tied to one measured line, so the functionals' agreement on their size shows little, and it's their changes between members that test them. The runs have a frozen core, and on our test molecules r²SCAN's 2p shifts of Al, Si, P and S were on average 6 to 7% larger than all-electron PySCF's, by up to 0.6 eV, and some metals' were off by as large a share or more. A small shift whose initial- and final-state parts nearly cancel can be off by a larger one. A member with unlike atoms of an element gives the sort that its note names. Unless the quantity names an element, that atom can be of another element from one member to the next, as the one that binds comes first. Outside metals each face has its own zero, its vacuum level, so a change of binding energy between faces includes that of their potentials, and spectra wouldn't show it as it stands. Members can differ in their site and coverage, and their own records have the known errors."], "members": [{"member": "Ru(0001), with a quarter layer of O in hcp hollows (2×2)", "note": "2p3/2 of Si in SiH2Cl2, bonded to 2 H and 2 Cl; its sort is unchecked against measurements", "r²SCAN": 102.0, "RPBE": 101.88, "PBEsol": 101.77}, {"member": "Ir(111), with a quarter layer of O in fcc hollows (2×2)", "note": "2p3/2 of Si in SiH2Cl2, bonded to 2 H and 2 Cl; its sort is unchecked against measurements", "r²SCAN": 101.8, "RPBE": 101.74, "PBEsol": 101.63}], "agreement": {"margin": 0.1, "all methods": {"on_each_member's_sign": {"agree": 2, "disagree": 0}, "on_each_pair's_order": {"agree": 1, "disagree": 0}}, "RPBE against r²SCAN": {"on_each_member's_sign": {"agree": 2, "disagree": 0}, "on_each_pair's_order": {"agree": 1, "disagree": 0}, "mean_difference": -0.09, "mean_absolute_difference_as_percent_of_the_mean_size": 0.1, "mean_absolute_difference_in_changes_between_members_as_percent_of_their_mean_size": 30.0}, "PBEsol against r²SCAN": {"on_each_member's_sign": {"agree": 2, "disagree": 0}, "on_each_pair's_order": {"agree": 1, "disagree": 0}, "mean_difference": -0.2, "mean_absolute_difference_as_percent_of_the_mean_size": 0.2, "mean_absolute_difference_in_changes_between_members_as_percent_of_their_mean_size": 30.0}}}, {"quantity": "shift from free SiH2Cl2's Si bonded to 2 H and 2 Cl, in eV", "methods_and_checks": ["Plane-wave PAW DFT in VASP 6.6.1, as the difference of total energies with and without a core hole, corrected on a surface for the hole's periodic images. Each functional takes the same structure, which r²SCAN+rVV10 in our DFT code relaxed, mostly from a learned potential's proposal. Each element's binding energies are tied to one measured line, so the functionals' agreement on their size shows little, and it's their changes between members that test them. The runs have a frozen core, and on our test molecules r²SCAN's 2p shifts of Al, Si, P and S were on average 6 to 7% larger than all-electron PySCF's, by up to 0.6 eV, and some metals' were off by as large a share or more. A small shift whose initial- and final-state parts nearly cancel can be off by a larger one. A member with unlike atoms of an element gives the sort that its note names. Unless the quantity names an element, that atom can be of another element from one member to the next, as the one that binds comes first. Outside metals each face has its own zero, its vacuum level, so a change of binding energy between faces includes that of their potentials, and spectra wouldn't show it as it stands. Members can differ in their site and coverage, and their own records have the known errors."], "members": [{"member": "Ru(0001), with a quarter layer of O in hcp hollows (2×2)", "note": "2p3/2 of Si in SiH2Cl2, bonded to 2 H and 2 Cl; counted from free SiH2Cl2's Si bonded to 2 H and 2 Cl; its sort is unchecked against measurements", "r²SCAN": -1.64, "RPBE": -1.79, "PBEsol": -1.66}, {"member": "Ir(111), with a quarter layer of O in fcc hollows (2×2)", "note": "2p3/2 of Si in SiH2Cl2, bonded to 2 H and 2 Cl; counted from free SiH2Cl2's Si bonded to 2 H and 2 Cl; its sort is unchecked against measurements", "r²SCAN": -1.33, "RPBE": -1.48, "PBEsol": -1.37}], "agreement": {"margin": 0.1, "all methods": {"on_each_member's_sign": {"agree": 2, "disagree": 0}, "on_each_pair's_order": {"agree": 1, "disagree": 0}}, "RPBE against r²SCAN": {"on_each_member's_sign": {"agree": 2, "disagree": 0}, "on_each_pair's_order": {"agree": 1, "disagree": 0}, "mean_difference": -0.15, "mean_absolute_difference_as_percent_of_the_mean_size": 10.1, "mean_absolute_difference_in_changes_between_members_as_percent_of_their_mean_size": 0.0}, "PBEsol against r²SCAN": {"on_each_member's_sign": {"agree": 2, "disagree": 0}, "on_each_pair's_order": {"agree": 1, "disagree": 0}, "mean_difference": -0.03, "mean_absolute_difference_as_percent_of_the_mean_size": 2.0, "mean_absolute_difference_in_changes_between_members_as_percent_of_their_mean_size": 6.5}}}, {"quantity": "Cl 2p3/2 binding energy from the Fermi level, in eV", "methods_and_checks": ["Plane-wave PAW DFT in VASP 6.6.1, as the difference of total energies with and without a core hole, corrected on a surface for the hole's periodic images. Each functional takes the same structure, which r²SCAN+rVV10 in our DFT code relaxed, mostly from a learned potential's proposal. Each element's binding energies are tied to one measured line, so the functionals' agreement on their size shows little, and it's their changes between members that test them. The runs have a frozen core, and on our test molecules r²SCAN's 2p shifts of Al, Si, P and S were on average 6 to 7% larger than all-electron PySCF's, by up to 0.6 eV, and some metals' were off by as large a share or more. A small shift whose initial- and final-state parts nearly cancel can be off by a larger one. A member with unlike atoms of an element gives the sort that its note names. Unless the quantity names an element, that atom can be of another element from one member to the next, as the one that binds comes first. Outside metals each face has its own zero, its vacuum level, so a change of binding energy between faces includes that of their potentials, and spectra wouldn't show it as it stands. Members can differ in their site and coverage, and their own records have the known errors."], "members": [{"member": "Ru(0001), with a quarter layer of O in hcp hollows (2×2)", "note": "2p3/2 of Cl in SiH2Cl2, bonded to Si, and to Ru of the surface; its sort is unchecked against measurements", "r²SCAN": 200.0, "RPBE": 199.97, "PBEsol": 199.9}, {"member": "Ir(111), with a quarter layer of O in fcc hollows (2×2)", "note": "2p3/2 of Cl in SiH2Cl2, bonded to Si, and to Ir of the surface; its sort is unchecked against measurements", "r²SCAN": 199.63, "RPBE": 199.66, "PBEsol": 199.6}], "agreement": {"margin": 0.1, "all methods": {"on_each_member's_sign": {"agree": 2, "disagree": 0}, "on_each_pair's_order": {"agree": 1, "disagree": 0}}, "RPBE against r²SCAN": {"on_each_member's_sign": {"agree": 2, "disagree": 0}, "on_each_pair's_order": {"agree": 1, "disagree": 0}, "mean_difference": 0.0, "mean_absolute_difference_as_percent_of_the_mean_size": 0.0, "mean_absolute_difference_in_changes_between_members_as_percent_of_their_mean_size": 16.2}, "PBEsol against r²SCAN": {"on_each_member's_sign": {"agree": 2, "disagree": 0}, "on_each_pair's_order": {"agree": 1, "disagree": 0}, "mean_difference": -0.065, "mean_absolute_difference_as_percent_of_the_mean_size": 0.0, "mean_absolute_difference_in_changes_between_members_as_percent_of_their_mean_size": 18.9}}}, {"quantity": "shift from free SiH2Cl2's Cl bonded to Si, in eV", "methods_and_checks": ["Plane-wave PAW DFT in VASP 6.6.1, as the difference of total energies with and without a core hole, corrected on a surface for the hole's periodic images. Each functional takes the same structure, which r²SCAN+rVV10 in our DFT code relaxed, mostly from a learned potential's proposal. Each element's binding energies are tied to one measured line, so the functionals' agreement on their size shows little, and it's their changes between members that test them. The runs have a frozen core, and on our test molecules r²SCAN's 2p shifts of Al, Si, P and S were on average 6 to 7% larger than all-electron PySCF's, by up to 0.6 eV, and some metals' were off by as large a share or more. A small shift whose initial- and final-state parts nearly cancel can be off by a larger one. A member with unlike atoms of an element gives the sort that its note names. Unless the quantity names an element, that atom can be of another element from one member to the next, as the one that binds comes first. Outside metals each face has its own zero, its vacuum level, so a change of binding energy between faces includes that of their potentials, and spectra wouldn't show it as it stands. Members can differ in their site and coverage, and their own records have the known errors."], "members": [{"member": "Ru(0001), with a quarter layer of O in hcp hollows (2×2)", "note": "2p3/2 of Cl in SiH2Cl2, bonded to Si, and to Ru of the surface; counted from free SiH2Cl2's Cl bonded to Si; its sort is unchecked against measurements", "r²SCAN": -1.25, "RPBE": -1.39, "PBEsol": -1.26}, {"member": "Ir(111), with a quarter layer of O in fcc hollows (2×2)", "note": "2p3/2 of Cl in SiH2Cl2, bonded to Si, and to Ir of the surface; counted from free SiH2Cl2's Cl bonded to Si; its sort is unchecked against measurements", "r²SCAN": -1.11, "RPBE": -1.25, "PBEsol": -1.12}], "agreement": {"margin": 0.1, "all methods": {"on_each_member's_sign": {"agree": 2, "disagree": 0}, "on_each_pair's_order": {"agree": 1, "disagree": 0}}, "RPBE against r²SCAN": {"on_each_member's_sign": {"agree": 2, "disagree": 0}, "on_each_pair's_order": {"agree": 1, "disagree": 0}, "mean_difference": -0.14, "mean_absolute_difference_as_percent_of_the_mean_size": 11.9, "mean_absolute_difference_in_changes_between_members_as_percent_of_their_mean_size": 0.0}, "PBEsol against r²SCAN": {"on_each_member's_sign": {"agree": 2, "disagree": 0}, "on_each_pair's_order": {"agree": 1, "disagree": 0}, "mean_difference": -0.01, "mean_absolute_difference_as_percent_of_the_mean_size": 0.8, "mean_absolute_difference_in_changes_between_members_as_percent_of_their_mean_size": 0.0}}}, {"quantity": "shift from the substrate's own line, of a surface atom that the species has changed, in eV", "methods_and_checks": ["Plane-wave PAW DFT in VASP 6.6.1, as the difference of total energies with and without a core hole, corrected on a surface for the hole's periodic images. Each functional takes the same structure, which r²SCAN+rVV10 in our DFT code relaxed, mostly from a learned potential's proposal. Each element's binding energies are tied to one measured line, so the functionals' agreement on their size shows little, and it's their changes between members that test them. The runs have a frozen core, and on our test molecules r²SCAN's 2p shifts of Al, Si, P and S were on average 6 to 7% larger than all-electron PySCF's, by up to 0.6 eV, and some metals' were off by as large a share or more. A small shift whose initial- and final-state parts nearly cancel can be off by a larger one. A member with unlike atoms of an element gives the sort that its note names. Unless the quantity names an element, that atom can be of another element from one member to the next, as the one that binds comes first. Outside metals each face has its own zero, its vacuum level, so a change of binding energy between faces includes that of their potentials, and spectra wouldn't show it as it stands. Members can differ in their site and coverage, and their own records have the known errors."], "members": [{"member": "Ru(0001), with a quarter layer of O in hcp hollows (2×2)", "note": "3d5/2 of surface Ru bonded to 9 Ru, and to Cl of the species; its sort is unchecked against measurements", "r²SCAN": -0.4, "RPBE": -0.37, "PBEsol": -0.33}, {"member": "Ir(111), with a quarter layer of O in fcc hollows (2×2)", "note": "4f7/2 of surface Ir bonded to 9 Ir, and to Cl of the species; its sort is unchecked against measurements", "r²SCAN": -0.49, "RPBE": -0.48, "PBEsol": -0.46}], "agreement": {"margin": 0.1, "all methods": {"on_each_member's_sign": {"agree": 2, "disagree": 0}, "on_each_pair's_order": {"agree": 0, "disagree": 0, "too_close_to_tell": 1}}, "RPBE against r²SCAN": {"on_each_member's_sign": {"agree": 2, "disagree": 0}, "on_each_pair's_order": {"agree": 0, "disagree": 0, "too_close_to_tell": 1}, "mean_difference": 0.02, "mean_absolute_difference_as_percent_of_the_mean_size": 4.5, "mean_absolute_difference_in_changes_between_members_as_percent_of_their_mean_size": null}, "PBEsol against r²SCAN": {"on_each_member's_sign": {"agree": 2, "disagree": 0}, "on_each_pair's_order": {"agree": 0, "disagree": 0, "too_close_to_tell": 1}, "mean_difference": 0.05, "mean_absolute_difference_as_percent_of_the_mean_size": 11.2, "mean_absolute_difference_in_changes_between_members_as_percent_of_their_mean_size": null}}}]}